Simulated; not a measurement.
{"formula": "Hf2Fe3Ir", "space_group": "R-3m", "property": "magnetocrystalline anisotropy and orbital moments", "method": {"name": "r²SCAN with spin–orbit coupling, in the projected form, by second variation, summed by tetrahedra, without the spins' canting", "program": "dft", "known_error": "On 20 ferromagnetic metals in our tests, given their measured structures and orders, it had the measured easy direction for 16 and the anisotropy constant within a factor of two for 10, but another order can reverse its sign. r²SCAN has no unique form for spins that can tilt. On 60 random magnets with small cells, in the DFT code but with smearing, older PAW data and coarser k-meshes, the spin–orbit part in its multicollinear form, which we trust less, differed from the projected form's by a median of 21%, and had the other sign for 6."}, "notes": ["The anisotropy is for 0 K, and includes the dipolar energy. We haven't tested the orbital moments against measurements.", "The remaining notes are on the crystal's structure and ground state.", "r²SCAN puts the magnetic metals Cr, Fe and Co too low in energy beside many of their compounds, so one that has been made can seem unstable, most of all where that element is among its competing phases.", "r²SCAN can give a metal moments that are too large, or that the real one lacks, and can choose the wrong order."], "caution": "Some of these results are doubtful; see the notes after them.", "structure": {"cell": {"a": 4.981, "c": 12.705}, "sites": [["Hf", "6c", 0, 0, 0.3766], ["Fe", "9d", 0.5, 0, 0.5], ["Ir", "3a", 0, 0, 0]], "relaxed_in": "r²SCAN", "starting_structure": "a calculated one from the Alexandria database"}, "values": {"anisotropy_constant_MJ_per_m3": -0.78, "anisotropy_energy_meV_per_magnetic_atom": -0.15, "easy_plane_at_right_angles_to": "c", "direction_is_clear_of_the_k_point_error": true, "field_that_turns_it_out_of_the_plane_T": 2.2, "spin_magnetisation_T": 0.89, "orbital_moments_μB": {"spins along c": {"Hf": -0.048, "Fe": 0.059, "Ir": 0.078}, "spins along a": {"Hf": -0.044, "Fe": 0.096, "Ir": 0.045}}}, "ground_state": {"method": "r²SCAN", "program": "dft", "energy_above_hull_meV_per_atom": 6, "magnetic_order": "ferromagnetic"}, "notes_on_the_results": {"notes": ["Spin–orbit coupling is added to the collinear state by second variation. In r²SCAN the spin moments within atomic spheres are Hf −0.38, Fe 2.69, Ir 0.42 μB. The magnetic atoms are taken to be those of Fe.", "The spins lie in the plane at right angles to c. Along c they cost 0.148 meV per magnetic atom more, so K = −0.78 MJ/m³, to within about 0.16 from the k-points and how they are summed.", "In meV per magnetic atom, the energy along a less that along c is made of −0.028 from spin–orbit coupling in second variation with smearing, −0.062 from removing the smearing and −0.058 from the dipolar fields between the atoms (without a sample's shape). Half the change in each element's spin–orbit energy is Hf +0.238, Fe −0.186, Ir −0.036. That splits what two elements cause together equally between them, and would add up to the first part if second order were exact. The shares leave out what removing the smearing adds, so they are at best a rough guide to which element causes the anisotropy.", "Orbital moments are means over a site's atoms, projected on orthogonalised (Löwdin) atomic orbitals, in second variation, and positive where parallel to the atom's spin.", "As a magnet it has no easy axis, and so no magnetic hardness.", "The elements' parts nearly cancel, so second variation may be far off a self-consistent result.", "The dipolar part is summed over the spin density of the run without spin–orbit coupling. It leaves out each atom's field on itself, taking an atom to be all the points that lie nearest to it. With touching spheres as the atoms, it would be −0.057 meV per magnetic atom, in place of −0.058.", "In its projected form, r²SCAN sees the spin density only along the direction that is being tested, so a tilt of the spins away from that direction has no exchange field. Symmetry lets the spins cant when they lie along some of these directions. The projected form leaves out the energy of that canting, which can exceed the whole anisotropy, and reverse its sign.", "By the DFT code's own check, second variation's spin–orbit part may be off even in sign, through terms of higher order in the coupling or too coarse a k-mesh.", "The finest k-mesh has 11,664 points. The directions' energies are summed on it by tetrahedra, which have no smearing but converge more slowly with the k-mesh. The density, the spin and orbital moments and the elements' shares have a Gaussian smearing of 0.1 eV. The PAW data and the cutoff, of 627 eV, are the defaults of the DFT code."]}, "run_times": {"this_property": ["r²SCAN single point (6 atoms, 432 k-points, spin-polarised): 28 s on 4 vCPUs (Intel Xeon).", "NumPy and SciPy, dipolar sum over the spin density: 4 s on 4 vCPUs (Intel Xeon).", "r²SCAN single point with force-theorem magnetic anisotropy, continued from the converged state, 2 runs (6 atoms, 432 k-points, spin-polarised): 3.8 min (3,456-point k-mesh for the non-self-consistent bands) and 8.0 min (11,664-point k-mesh for the non-self-consistent bands) on 4 vCPUs (Intel Xeon).", "Together these used 49 vCPU-minutes."]}}